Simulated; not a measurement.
{"formula": "Sr2TiO4", "space_group": "I4/mmm", "property": "point defect", "of": {"defect": "N on O's site", "site": ["O", "4c", 0, 0.5, 0]}, "method": {"name": "HSE06 supercell at one k-point, with the atoms held where r²SCAN left them after a search in PBEsol, and corrected for its size", "program": "VASP 6.6.1, with our DFT code for the band gap and the permittivities, and pydefect 0.10.1 for the correction", "known_error": "Only two deep acceptors' levels were checked, which were 0.06 and 0.13 eV deeper than measured."}, "notes": ["In such a compound of Ti, HSE06's gap may be too wide as well as too narrow, and the levels' depths err with it.", "The remaining notes are on the crystal's structure and ground state.", "The gap in r²SCAN is typically 20 to 30% too narrow, by our tests."], "caution": "Some of these results are doubtful; see the notes after them.", "values": {"host_band_gap_eV": 3.52, "stable_charges": [3, 2, 1, -1], "further_charges_may_be_stable": true, "transition_levels": [{"charges": "+3/+2", "above_valence_band_eV": 1.11, "below_conduction_band_eV": 2.41}, {"charges": "+2/+1", "above_valence_band_eV": 1.56, "below_conduction_band_eV": 1.96}, {"charges": "+1/-1", "above_valence_band_eV": 1.6, "below_conduction_band_eV": 1.92}]}, "structure": {"cell": {"a": 3.889, "c": 12.584}, "sites": [["Sr", "4e", 0, 0, 0.3547], ["Ti", "2a", 0, 0, 0], ["O", "4c", 0, 0.5, 0], ["O", "4e", 0, 0, 0.1579]], "relaxed_in": "r²SCAN", "starting_structure": "a measured one from the Crystallography Open Database"}, "ground_state": {"method": "r²SCAN", "program": "our DFT code", "energy_above_hull_meV_per_atom": 0, "magnetic_order": "none"}, "notes_on_the_results": {"notes": ["Charges from +3 to −1 were calculated, in a supercell of 63 atoms whose images lie 10.4 Å apart. There, at one mean-value k-point, away from Γ, VASP relaxed 16 defect structures with PBEsol, and then, with r²SCAN, the best at each charge that the defect held. A relaxation stops, often at its first step in the second functional, once it is predicted to gain under 4 meV more in the first or 8 meV in the second, and that gain is counted. One that runs out of steps may have up to 50 meV left. The size correction (after Kumagai and Oba) uses a static permittivity of 19 to 80 by axis. Of two sites it is on the one that is lowest at a charge of −1, by 0.32 eV in PBEsol. Its other charges were started only there, and on another site its levels may differ.", "VASP then ran HSE06 on five of the defect's structures and on the perfect cell, with the atoms held. Those are the states that were stable in r²SCAN or might become so, and the hybrid hasn't tested any other charge. The valence-band top is the perfect cell's highest level, moved by r²SCAN's step from its k-point to the true top, and the gap of 3.5 eV is HSE06's by our DFT code.", "As the Fermi level rises through the gap, the defect's charge goes from +3 to +2, then +1, then −1. (+3/+2) lies 1.11 eV above the valence-band top and 2.41 eV below the conduction-band bottom. (+2/+1) lies 1.56 eV above the valence-band top and 1.96 eV below the conduction-band bottom. (+1/−1) lies 1.60 eV above the valence-band top and 1.92 eV below the conduction-band bottom. It takes more than one electron at once, but there the charge 0 lies 0.01 eV higher, so near that a negative U isn't shown.", "Counting from the valence-band top, the study from r²SCAN's energies, in the same gap, has (+3/+2) at 1.14 eV; (+2/0) at 1.42 eV; (0/−1) at 1.64 eV.", "At a charge of −1, it has 2 Ti at 1.87 Å and 4 Sr at 2.68 Å, where O had 2 Ti at 1.94 Å and 4 Sr at 2.67 Å. At a charge of +1, it has 1 O at 1.51 Å, 2 Ti at 1.97 to 2.04 Å and 2 Sr at 2.61 Å, where O had 2 Ti at 1.94 Å and 4 Sr at 2.67 Å (of which 2 Sr are now 2.99 Å away), and lies 0.4 Å off the site, and one O atom has moved 1.0 Å towards the defect's site. At a charge of +2, with one unpaired electron and 57% of the atoms' spin on one N, it has 1 O at 1.38 Å, 1 Ti at 2.02 Å and 2 Sr at 2.68 Å, where O had 2 Ti at 1.94 Å and 4 Sr at 2.67 Å (of which 2 Sr are now 3.05 Å away and 1 Ti is now 2.18 Å away), and lies 0.5 Å off the site, and one O atom has moved 1.1 Å towards the defect's site. At a charge of +3, with two unpaired electrons and 81% of the atoms' spin on one N and one O, it has 1 O at 1.29 Å and 2 Sr at 2.55 Å, where O had 2 Ti at 1.94 Å and 4 Sr at 2.67 Å (of which 2 Sr are now 3.45 Å away and 2 Ti are now 2.15 to 2.46 Å away), and lies 1.0 Å off the site, and one O atom has moved 0.9 Å towards the defect's site.", "At a charge of +3, HSE06 leaves a force of 1.2 eV/Å, net of any in the perfect cell, on an atom, so that state might gain up to some tenths of an eV by relaxing.", "No charge more positive than +3 was calculated, though it may reach one, so a level may be missing. Each charge's spin was chosen in PBEsol, at a k-point that splits degenerate levels, so a higher one may be the true one. Only the nearest neighbours are listed, so longer bonds may be left out.", "The remaining notes are on the crystal's structure and ground state.", "Learned potentials relaxed some other structures of this formula and put them higher, and DFT didn't calculate them, so one may still be lower."]}, "run_times": {"this_property": ["Our DFT code, r²SCAN single point (7 atoms, 100 k-points): 4 s on 4 vCPUs (Intel Xeon 6975P-C).", "Our DFT code, HSE06 single point with band energies (7 atoms, 147 k-points, bands at 4 k-points): 29 s on 16 vCPUs (AMD EPYC).", "Our DFT code, r²SCAN single point with band energies (7 atoms, 243 k-points, bands at 4 k-points): 5 s on 4 vCPUs (AMD EPYC).", "Our DFT code, r²SCAN DFPT Γ-point phonons, permittivity and Born charges with their ground state (7 atoms, 147 k-points, further k-points of its own for the field's response): 22 s on 4 vCPUs (Intel Xeon 6975P-C).", "pydefect, finite-size charge corrections, 21 runs: 2 to 3 s each on 4 vCPUs (AMD EPYC), summing to 47 s.", "Its runs, timed or not, include those on the perfect crystal, and the semilocal search for the defect's structures."]}}